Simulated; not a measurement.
{"fragment": "H2O", "formula": "H2O", "covered_by": "(Cp)*, 3 in the cell, or 1.8 a nm²", "abbreviations": {"Cp": "cyclopentadienyl, C5H5"}, "face": "Ru(10-15)", "about": "Part of a network of reactions for the thermal atomic layer deposition of Ru on itself. The slab was cut from the crystal at rev-vdW-DF2's lattice (a = 2.711, c = 4.276 Å), and is 7.2 Å thick, with its lowest 50% of atoms held. It has narrow (0001) terraces, between steps of both close-packed sorts. In rev-vdW-DF2's tests of this slab with Cl, CO and an adatom, a finer k-mesh than the energies' moved an energy of adsorption by up to 0.01 eV (0.6%), a wider cell (where the site was the same) by 0.01 eV (0.6%), and more held layers by 0.13 eV (7.0%), where the percentages are of those energies' mean size.", "method": "Plane-wave PAW DFT in our DFT code. rev-vdW-DF2 made the structures and vibrations, from starts that learned potentials proposed, and r²SCAN+rVV10, optB88-vdW and RPBE are single points on those structures. optB88-vdW is close kin to rev-vdW-DF2, so their agreement shows little. RPBE has no dispersion, so it binds large fragments too weakly, to the slab and to each other. A star marks what is adsorbed. Energies are electronic, with no zero-point energy unless they say so. PET-MAD ran with D3 dispersion. The slab is Ru100, with its lowest 50 atoms held, in a cell of 1.69 nm² by 22.5 Å, with a dipole correction. Its k-mesh is 2×2 shifted for structures and 2×2 shifted for energies, which are extrapolated from a Gaussian smearing of 0.2 eV. Each energy had a search for lower electronic states. rev-vdW-DF2's also tested for a magnet, and the other methods have spin only where it found one. In a bond or a structure the slab's atoms are marked (s) and the layer's (l), and z is from the slab's highest atom under the layer alone. Atoms count as bonded within 1.22 times the sum of their covalent radii plus 0.1 Å, and hollows of different stacking aren't told apart. Wavenumbers are with the slab held still, so by the reduced mass the stretch of a bond to one of its atoms is too low, by up to about half where that atom is much the lighter. The layer is held still too, so the stretch of a heavy atom's bond to one of its light atoms can be several times too low. The layer's copies are spectators, and whatever the equation names is added to them. Every structure has that same count, which stay whole on the slab but are arranged anew, and its energy is taken against the layer alone, as its own search arranged it, which needn't be the lowest way. What is added can squeeze the spectators into the rest of a small cell, which can cost more than on a wide face at this coverage. Only a metal atom that is added, bare or in a complex, may bond to spectators, and not if one of its ligands is their like. Any other bond to one counts as another species, and so as another step. Whether such a layer would form, or last at a process's temperature, isn't tested here.", "the_layer_alone_in_rev-vdW-DF2": {"copies_by_their_bonds": {"C to 1 Ru (×4); C to 2 Ru": 2, "C to 1 Ru (×5)": 1}}, "known_errors": ["Against 9 binding energies of H, O and small molecules on Ru, Rh and Ir, derived from measurements, the mean absolute error was 0.33 eV (29% of the mean size) in rev-vdW-DF2, 0.49 (43%) in r²SCAN+rVV10, 0.33 (29%) in optB88-vdW and 0.29 (25%) in RPBE. In rev-vdW-DF2, all of them were too strong. RPBE's error is mostly that of NH₃ and two alkanes, which it binds too weakly or not at all. In rev-vdW-DF2, 7 differences between them of over 0.2 eV (0.61 on average) were 25% off, and 100% had the right sign. So rev-vdW-DF2 missed our pass mark (0.2 eV and 25%, with differences under 50% off and 85% right in sign). Trends between faces are barely tested. No measured case had a halogen, a precursor or a large ligand, or was on Mo or a compound.", "That check is of clean faces. Among spectators only two values were checked, water's binding among O on Ru and CO's barrier to burning among O on Rh (with 0.44 of a layer, against the measured 0.5), and the mean absolute error was 0.18 eV (20% of the mean size) in rev-vdW-DF2, 0.33 (37%) in r²SCAN+rVV10, 0.18 (21%) in optB88-vdW and 0.27 (30%) in RPBE. These are too few for a pass.", "A lower arrangement may exist. A fragment that is no step's reactant has seldom had such a start.", "Of 161 random states and tops on covered faces, a search twice as long from another seed found one lower by over 0.1 eV for 29 (18%), by 1.12 eV at most, and only a higher one for 25. It found one for 1 of the 2 that had none.", "In 14 random cases with no spin in the narrower cells, VASP's r²SCAN+rVV10 gave the saddles' heights over their two ends within 0.008 eV of this program's on average (1.0% of their mean size), and 0.04 eV at worst."], "search": "The learned potential PET-MAD relaxed 66 starts, and then 48 changes to the lowest. Another learned potential relaxed the lowest again. DFT relaxed 4 of the proposed structures.", "reaction": "H2O(g) → H2O*", "its_energy_eV": {"covered": {"rev-vdW-DF2": -0.68, "r²SCAN+rVV10": -0.8, "optB88-vdW": -0.69, "RPBE": -0.2, "range": "0.60 eV, 101% of their mean size (0.12 eV without RPBE)", "signs": "agree"}, "clean": {"rev-vdW-DF2": -0.84, "r²SCAN+rVV10": -1.0, "optB88-vdW": -0.83, "RPBE": -0.41}}, "rise_from_the_clean_face_eV": {"rev-vdW-DF2": 0.16, "r²SCAN+rVV10": 0.19, "optB88-vdW": 0.14, "RPBE": 0.21, "range": "0.07 eV, 40% of their mean size (0.05 eV without RPBE)", "signs": "agree"}, "in_rev-vdW-DF2": {"bonded": "O to 1 Ru", "bonded_on_the_clean_face": "O to 1 Ru", "bonds_to_the_slab_Å": {"O1–Ru(s)": [2.3]}, "own_bonds_Å": {"O1–H2": 0.99, "O1–H3": 0.99}, "bader_charge_e": -0.03, "bader_charges_e": {"O1": -1.12, "H2": 0.54, "H3": 0.55}, "work_function_eV": {"the_layer_alone": 3.99, "with_it": 4.02}, "wavenumbers_cm-1": "99 115 200 225 554 626 1522 3310 3450", "to_the_nearest_spectators_Å": ["H2–H(l) 2.45", "O1–H(l) 3.09", "H3–H(l) 3.56"], "structure_Å": "O1 0.00 0.00 1.70; H2 -0.11 -0.86 1.21; H3 -0.83 0.48 1.47; Ru(s) 1.33 0.84 0.02; H(l) -1.59 -2.48 2.32; H(l) 2.94 -0.59 2.45; H(l) -3.06 3.25 1.52"}, "notes": ["Some of the clean face's values are from a cell of another width."], "run_times": ["a search for a fragment's layers with the learned potential PET-MAD (200 atoms): 5,025 s on 16 vCPUs (AMD EPYC).", "anneals by molecular dynamics, and relaxations with a learned potential, and not DFT (130 atoms): 131 s on one shared H100.", "relaxations with a learned potential, and not DFT, 2 runs (130 to 133 atoms): 1 to 2 s each on one shared H100.", "rev-vdW-DF2 relaxation of a slab in our DFT code, 8 runs (130 to 133 atoms): 446 to 1,435 s each on 16 vCPUs (AMD EPYC, Intel Xeon).", "rev-vdW-DF2 single point on a slab in our DFT code, with a search for lower electronic states, 4 runs (130 to 133 atoms): 76 to 840 s each on 16 vCPUs (AMD EPYC).", "a search for a fragment's poses with the learned potential PET-MAD (103 atoms): 220 s on 16 vCPUs (Intel Xeon).", "a search for a fragment's poses among spectators with the learned potential PET-MAD (133 atoms): 543 s on 16 vCPUs (AMD EPYC).", "r²SCAN+rVV10 single point on a slab in our DFT code, with a search for lower electronic states, 2 runs (130 to 133 atoms): 386 to 1,019 s each on 16 vCPUs (Intel Xeon).", "optB88-vdW single point on a slab in our DFT code, with a search for lower electronic states, 2 runs (130 to 133 atoms): 98 to 104 s each on 16 vCPUs (AMD EPYC).", "RPBE single point on a slab in our DFT code, with a search for lower electronic states, 2 runs (130 to 133 atoms): 62 to 100 s each on 16 vCPUs (AMD EPYC, Intel Xeon).", "rev-vdW-DF2 force constants of an adsorbate by finite differences in our DFT code (133 atoms): 561 s on 16 vCPUs (AMD EPYC)."]}